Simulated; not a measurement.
{"material": "HfNi₂Si₂ on ZnO(10-10)", "family": "contacts to zinc oxide and gallium oxide", "design": {"semiconductor": "ZnO", "face": "(10-10)", "contact": "HfNi2Si2"}, "name": "HfNi₂Si₂ on ZnO(10-10)", "semiconductor": "ZnO", "semiconductor_face": "(10-10)", "contact": "HfNi2Si2", "contact_structure": "relaxed from COD 1539240", "contact_space_group": "I4/mmm", "spin": "none, so any magnetic order is left out", "terminating_element": null, "segregated_element": null, "method": "Periodic cells of alternating semiconductor and contact, each with two interfaces and its own orientation of the contact, which takes the strain. The learned potential PET-MAD chose each cell's endings and arrangement. Our DFT code then relaxed all but the semiconductor's middle in r²SCAN (PAW, 480 eV). A barrier joins r²SCAN's Fermi level to the bulk's HSE06 band edges through the electrostatic potential in that middle, with spin–orbit coupling in the valence edge. It and the interface energy are means of the cell's two interfaces. The interface energy is against the bulk semiconductor and the strained contact, whose strain energy is the learned potential's, at the chemical potentials given, which are in the middle of any range that is left free, and against the pure element for any added atoms. That with no reservoir has each cell at the potentials that favour it least, of those that the two crystals allow. A relaxation has settled once its forces are under 0.12 eV/Å and the next step promises under 0.03 eV, or once they are under 0.35 eV/Å and two steps have gained under 0.03 eV.", "check_against_measurements": {"summary": "This method failed its comparison with measurements on such contacts. Against published electron barriers of 28 contacts on ZnO and β-Ga₂O₃, it was 0.57 eV off (root mean square), and 0.28 eV too low on average. The difference between two contacts was 0.75 eV off, which is worse than the 0.25 eV of predicting none, as it makes barriers vary with the metal far more than measured ones do. Compounds and interface energies are unchecked. That comparison came before the search was made to favour stoichiometric faces, and a rerun of most of its cases was still worse than predicting none. The calculated gaps of ZnO and β-Ga₂O₃ are only 2.50 and 4.19 eV, against a measured 3.35 (as quoted in Allen's thesis, University of Canterbury, 2008) and 4.88 (as quoted by Mock et al., Physical Review B 96, 245205, 2017), so hole barriers are probably too low. So these values are this method's, and aren't known to be a real contact's.", "properties": {}}, "notes": ["every interface is clean and at 0 K; the search lets the outer 3 to 4 Å of each crystal mix, which for a reactive metal can take up most or all of the contact, as that may be only 11 Å thick", "the search is short and can miss the lowest arrangement, and the barriers have no image lowering or band bending", "the k-mesh is shifted to leave out the zone's centre, so states at a band's very edge aren't sampled; a negative barrier means that the Fermi level lies in the band, and its size is rough", "VASP supplied the band edges' small steps from the k-mesh to the true extrema, and the spin–orbit shift", "in choosing the cells, any more or less O than a stoichiometric face has was priced at whichever end of the semiconductor's range of chemical potentials favours it least"], "caution": "Some of these results are doubtful; see the notes after them.", "electron_barrier_eV": -0.13, "hole_barrier_eV": 2.63, "hse06_band_gap_eV": 2.5, "interface_energy_J_per_m2": 0.31, "interface_energy_with_no_reservoir_J_per_m2": 1.54, "values_are": "means over the cells", "cells_without_a_result": 0, "barrier_standard_error_eV": 0.23, "barrier_standard_error_is": "from the difference between a cell's two interfaces", "chemical_potentials_against_the_elements_eV": {"Zn": -1.64, "O": -1.64, "Hf": -1.29, "Ni": -0.65, "Si": -0.65}, "cells": [{"contact_face": "(110)", "contact_strains_percent": [0.9, -0.8], "area_angstrom2": 50.8, "formula": "Hf12Ni20O48Si23Zn45", "electron_barrier_eV": -0.29, "hole_barrier_eV": 2.79, "interface_energy_J_per_m2": 0.38, "rough_electron_barriers_at_the_semiconductors_upper_and_lower_faces_from_the_field_in_its_middle_eV": [0.17, -0.74], "k_mesh": [6, 4, 1], "largest_force_eV_per_angstrom": 0.118, "relaxation_settled": true, "thickest_mixed_layer_angstrom": 0.0, "contact_atoms": 55, "contact_atoms_over_3.6_angstrom_from_the_semiconductors": 36, "structure_from_the_learned_potential": {"lattice_angstrom": [[0.0, 5.226, 0.0], [-9.716, 0.0, 0.0], [0.072, -0.095, 36.811]], "species": ["Hf", "Si", "Si", "Si", "Si", "Hf", "Ni", "Ni", "Ni", "Ni", "Si", "Hf", "Hf", "Si", "Si", "Zn", "Zn", "O", "O", "O", "O", "Zn", "O", "Zn", "Zn", "Zn", "O", "Zn", "O", "O", "O", "Zn", "Zn", "O", "O", "O", "Zn", "Zn", "Zn", "Zn", "O", "Zn", "O", "Zn", "O", "Zn", "O", "Zn", "O", "Zn", "O", "Zn", "O", "Zn", "O", "Zn", "O", "Zn", "O", "Zn", "O", "Zn", "O", "Zn", "O", "Zn", "O", "Zn", "O", "Zn", "O", "Zn", "O", "Zn", "O", "Zn", "O", "Zn", "O", "Zn", "O", "Zn", "O", "Zn", "O", "Zn", "O", "Zn", "Zn", "Zn", "O", "O", "O", "O", "O", "O", "Zn", "Zn", "Zn", "Zn", "Zn", "Zn", "O", "O", "O", "O", "O", "O", "Si", "Si", "Si", "Si", "Hf", "Hf", "Ni", "Ni", "Ni", "Ni", "Hf", "Hf", "Si", "Si", "Si", "Si", "Ni", "Ni", "Ni", "Ni", "Hf", "Hf", "Si", "Si", "Si", "Si", "Ni", "Ni", "Ni", "Ni", "Hf", "Hf", "Si", "Si", "Si", "Si", "Ni", "Ni", "Ni", "Ni"], "cartesian_positions_angstrom": [[-4.927, 0.665, -14.896], [-1.232, 0.664, -14.812], [-6.135, 3.306, -14.776], [-8.609, 0.653, -14.769], [-3.77, 3.275, -14.764], [-0.054, 3.269, -14.855], [-2.407, 4.536, -13.381], [-2.404, 2.013, -13.37], [-7.386, 1.999, -13.356], [-7.39, 4.609, -13.227], [-5.69, 0.715, -12.334], [-0.135, 0.669, -12.3], [-4.918, 3.309, -12.299], [-8.586, 3.218, -11.951], [-1.332, 3.293, -11.879], [-3.008, 0.644, -11.506], [-7.684, 0.094, -10.652], [-9.515, 0.776, -10.321], [-8.126, 3.284, -10.27], [-4.88, 3.282, -10.235], [-1.592, 3.214, -10.221], [-4.999, 0.083, -10.093], [-3.293, 0.691, -9.433], [-0.008, 2.456, -9.335], [-3.22, 2.654, -9.32], [-6.513, 2.609, -9.305], [-6.589, 0.655, -9.148], [-3.229, 5.228, -7.563], [-9.712, 3.126, -7.523], [-3.235, 3.25, -7.478], [-6.485, 3.214, -7.453], [-6.479, 5.175, -7.321], [-0.012, 5.028, -7.234], [-1.622, 0.595, -6.59], [-4.817, 0.616, -6.549], [-8.144, 0.58, -6.512], [-4.842, 2.595, -6.524], [-1.654, 2.57, -6.53], [-8.079, 2.547, -6.514], [-4.85, -0.001, -4.65], [-4.859, 3.246, -4.686], [-1.632, 0.001, -4.636], [-1.613, 3.246, -4.71], [-8.094, -0.02, -4.59], [-8.101, 3.234, -4.699], [-6.478, 2.62, -3.74], [-6.478, 0.64, -3.74], [-3.239, 2.62, -3.74], [-3.239, 0.64, -3.74], [0.0, 2.62, -3.74], [0.0, 0.64, -3.74], [-3.239, 0.008, -1.87], [-3.239, 3.253, -1.87], [0.0, 0.008, -1.87], [0.0, 3.253, -1.87], [-6.478, 0.008, -1.87], [-6.478, 3.253, -1.87], [-4.858, 2.62, -0.935], [-4.858, 0.64, -0.935], [-1.619, 2.62, -0.935], [-1.619, 0.64, -0.935], [-8.097, 2.62, -0.935], [-8.097, 0.64, -0.935], [-1.619, 0.008, 0.935], [-1.619, 3.253, 0.935], [-8.097, 0.008, 0.935], [-8.097, 3.253, 0.935], [-4.858, 0.008, 0.935], [-4.858, 3.253, 0.935], [-3.239, 2.62, 1.87], [-3.239, 0.64, 1.87], [0.0, 2.62, 1.87], [0.0, 0.64, 1.87], [-6.478, 2.62, 1.87], [-6.478, 0.64, 1.87], [0.0, 0.008, 3.74], [0.0, 3.253, 3.74], [-6.478, 0.008, 3.74], [-6.478, 3.253, 3.74], [-3.239, 0.008, 3.74], [-3.239, 3.253, 3.74], [-1.619, 2.638, 4.7], [-1.622, 0.664, 4.615], [-8.097, 2.638, 4.7], [-8.094, 0.664, 4.615], [-4.858, 2.635, 4.698], [-4.858, 0.656, 4.637], [-8.075, 5.181, 6.409], [-1.64, 5.181, 6.41], [-4.857, 5.193, 6.448], [-4.858, 3.222, 6.634], [-1.622, 3.217, 6.645], [-8.092, 3.217, 6.646], [-9.716, 0.631, 7.239], [-6.481, 0.634, 7.319], [-3.234, 0.634, 7.319], [-3.245, 2.581, 7.595], [-6.469, 2.58, 7.596], [-9.716, 2.553, 7.598], [-9.711, 5.019, 8.931], [-6.518, 5.149, 9.085], [-3.191, 5.151, 9.086], [-3.272, 3.237, 9.536], [-6.438, 3.236, 9.536], [-9.716, 3.19, 9.546], [-8.17, 0.626, 9.801], [-1.539, 0.623, 9.803], [-4.856, 0.592, 9.831], [-3.572, 3.141, 11.177], [-6.143, 3.139, 11.178], [-8.452, 0.594, 11.425], [-1.261, 0.59, 11.428], [-9.717, 3.17, 11.51], [-4.854, 0.579, 11.748], [-7.228, 4.465, 12.704], [-2.488, 4.464, 12.707], [-2.482, 1.898, 12.724], [-7.232, 1.898, 12.725], [-4.855, 3.188, 14.118], [-9.718, 0.572, 14.192], [-8.558, 3.187, 14.094], [-1.161, 3.186, 14.099], [-3.687, 0.57, 14.189], [-6.026, 0.569, 14.187], [-7.315, 4.484, 15.432], [-2.402, 1.886, 15.438], [-7.313, 1.886, 15.432], [-2.401, 4.483, 15.439], [-4.857, 0.571, 16.786], [-9.717, 3.185, 16.76], [-8.573, 0.572, 16.765], [-3.709, 3.184, 16.75], [-1.149, 0.572, 16.772], [-6.006, 3.184, 16.74], [-7.287, 1.883, 18.063], [-2.429, 4.487, 18.075], [-7.282, 4.488, 18.058], [-2.426, 1.882, 18.075], [-4.865, 3.188, 19.381], [-9.71, 0.571, 19.387], [-8.562, 3.184, 19.382], [-3.708, 0.572, 19.38], [-1.147, 3.184, 19.395], [-6.014, 0.576, 19.369], [-7.286, 4.5, 20.702], [-2.44, 1.88, 20.718], [-7.28, 1.876, 20.721], [-2.44, 4.485, 20.719]]}, "structure_relaxed_in_r2scan": {"lattice_angstrom": [[0.0, 5.226, 0.0], [-9.716, 0.0, 0.0], [0.048, -0.088, 36.81]], "species": ["Hf", "Si", "Si", "Si", "Si", "Hf", "Ni", "Ni", "Ni", "Ni", "Si", "Hf", "Hf", "Si", "Si", "Zn", "Zn", "O", "O", "O", "O", "Zn", "O", "Zn", "Zn", "Zn", "O", "Zn", "O", "O", "O", "Zn", "Zn", "O", "O", "O", "Zn", "Zn", "Zn", "Zn", "O", "Zn", "O", "Zn", "O", "Zn", "O", "Zn", "O", "Zn", "O", "Zn", "O", "Zn", "O", "Zn", "O", "Zn", "O", "Zn", "O", "Zn", "O", "Zn", "O", "Zn", "O", "Zn", "O", "Zn", "O", "Zn", "O", "Zn", "O", "Zn", "O", "Zn", "O", "Zn", "O", "Zn", "O", "Zn", "O", "Zn", "O", "Zn", "Zn", "Zn", "O", "O", "O", "O", "O", "O", "Zn", "Zn", "Zn", "Zn", "Zn", "Zn", "O", "O", "O", "O", "O", "O", "Si", "Si", "Si", "Si", "Hf", "Hf", "Ni", "Ni", "Ni", "Ni", "Hf", "Hf", "Si", "Si", "Si", "Si", "Ni", "Ni", "Ni", "Ni", "Hf", "Hf", "Si", "Si", "Si", "Si", "Ni", "Ni", "Ni", "Ni", "Hf", "Hf", "Si", "Si", "Si", "Si", "Ni", "Ni", "Ni", "Ni"], "cartesian_positions_angstrom": [[-4.908, 0.664, -14.904], [-1.209, 0.666, -14.806], [-6.129, 3.296, -14.764], [-8.577, 0.655, -14.767], [-3.766, 3.273, -14.788], [-0.038, 3.272, -14.875], [-2.411, 4.531, -13.385], [-2.408, 2.021, -13.373], [-7.376, 1.992, -13.328], [-7.396, 4.594, -13.227], [-5.702, 0.696, -12.363], [-0.132, 0.669, -12.275], [-4.876, 3.291, -12.291], [-8.592, 3.223, -11.936], [-1.333, 3.297, -11.87], [-3.019, 0.64, -11.532], [-7.672, 0.107, -10.688], [-9.525, 0.779, -10.306], [-8.125, 3.297, -10.264], [-4.892, 3.297, -10.232], [-1.598, 3.232, -10.215], [-5.016, 0.11, -10.127], [-3.302, 0.699, -9.448], [-0.011, 2.473, -9.337], [-3.222, 2.655, -9.33], [-6.521, 2.621, -9.3], [-6.604, 0.672, -9.161], [-3.228, 5.232, -7.588], [-9.713, 3.136, -7.525], [-3.24, 3.256, -7.485], [-6.486, 3.223, -7.45], [-6.483, 5.185, -7.345], [-0.011, 5.049, -7.283], [-1.619, 0.601, -6.601], [-4.818, 0.621, -6.557], [-8.149, 0.588, -6.52], [-4.843, 2.599, -6.529], [-1.653, 2.578, -6.536], [-8.085, 2.556, -6.515], [-4.849, 0.002, -4.668], [-4.858, 3.249, -4.68], [-1.632, 0.005, -4.658], [-1.614, 3.248, -4.701], [-8.094, -0.015, -4.609], [-8.102, 3.238, -4.687], [-6.478, 2.62, -3.74], [-6.478, 0.64, -3.74], [-3.239, 2.62, -3.74], [-3.239, 0.64, -3.74], [0.0, 2.62, -3.74], [0.0, 0.64, -3.74], [-3.239, 0.008, -1.87], [-3.239, 3.253, -1.87], [0.0, 0.008, -1.87], [0.0, 3.253, -1.87], [-6.478, 0.008, -1.87], [-6.478, 3.253, -1.87], [-4.858, 2.62, -0.935], [-4.858, 0.64, -0.935], [-1.619, 2.62, -0.935], [-1.619, 0.64, -0.935], [-8.097, 2.62, -0.935], [-8.097, 0.64, -0.935], [-1.619, 0.008, 0.935], [-1.619, 3.253, 0.935], [-8.097, 0.008, 0.935], [-8.097, 3.253, 0.935], [-4.858, 0.008, 0.935], [-4.858, 3.253, 0.935], [-3.239, 2.62, 1.87], [-3.239, 0.64, 1.87], [0.0, 2.62, 1.87], [0.0, 0.64, 1.87], [-6.478, 2.62, 1.87], [-6.478, 0.64, 1.87], [0.0, 0.008, 3.74], [0.0, 3.253, 3.74], [-6.478, 0.008, 3.74], [-6.478, 3.253, 3.74], [-3.239, 0.008, 3.74], [-3.239, 3.253, 3.74], [-1.619, 2.635, 4.716], [-1.622, 0.663, 4.61], [-8.097, 2.635, 4.716], [-8.094, 0.663, 4.61], [-4.858, 2.631, 4.713], [-4.858, 0.654, 4.636], [-8.077, 5.182, 6.415], [-1.638, 5.182, 6.415], [-4.858, 5.196, 6.462], [-4.858, 3.224, 6.635], [-1.623, 3.219, 6.646], [-8.093, 3.219, 6.646], [-9.716, 0.642, 7.231], [-6.487, 0.637, 7.314], [-3.228, 0.637, 7.314], [-3.249, 2.576, 7.624], [-6.467, 2.576, 7.624], [-9.716, 2.557, 7.629], [-9.715, 5.038, 8.934], [-6.52, 5.16, 9.098], [-3.194, 5.16, 9.098], [-3.252, 3.252, 9.522], [-6.46, 3.252, 9.522], [-9.716, 3.205, 9.539], [-8.175, 0.628, 9.8], [-1.538, 0.629, 9.799], [-4.857, 0.64, 9.788], [-3.583, 3.148, 11.166], [-6.13, 3.148, 11.166], [-8.403, 0.59, 11.433], [-1.31, 0.592, 11.432], [-9.716, 3.168, 11.501], [-4.854, 0.592, 11.71], [-7.208, 4.458, 12.708], [-2.503, 4.458, 12.705], [-2.5, 1.911, 12.724], [-7.213, 1.911, 12.723], [-4.854, 3.19, 14.199], [-9.718, 0.573, 14.131], [-8.555, 3.189, 14.091], [-1.161, 3.19, 14.094], [-3.689, 0.57, 14.174], [-6.02, 0.571, 14.172], [-7.308, 4.483, 15.407], [-2.406, 1.89, 15.412], [-7.308, 1.889, 15.406], [-2.406, 4.482, 15.412], [-4.856, 0.573, 16.788], [-9.714, 3.188, 16.769], [-8.565, 0.573, 16.737], [-3.697, 3.186, 16.754], [-1.156, 0.572, 16.744], [-6.013, 3.185, 16.746], [-7.293, 1.881, 18.049], [-2.423, 4.49, 18.066], [-7.29, 4.492, 18.045], [-2.421, 1.881, 18.064], [-4.867, 3.187, 19.366], [-9.703, 0.569, 19.363], [-8.55, 3.184, 19.382], [-3.696, 0.574, 19.375], [-1.156, 3.185, 19.393], [-6.022, 0.576, 19.367], [-7.29, 4.502, 20.714], [-2.441, 1.882, 20.733], [-7.283, 1.876, 20.727], [-2.439, 4.492, 20.734]]}}, {"contact_face": "(110)", "contact_strains_percent": [5.7, -5.2], "area_angstrom2": 50.8, "formula": "Hf12Ni20O51Si24Zn48", "electron_barrier_eV": 0.03, "hole_barrier_eV": 2.47, "interface_energy_J_per_m2": 0.24, "rough_electron_barriers_at_the_semiconductors_upper_and_lower_faces_from_the_field_in_its_middle_eV": [-0.02, 0.08], "k_mesh": [6, 4, 1], "largest_force_eV_per_angstrom": 0.066, "relaxation_settled": true, "thickest_mixed_layer_angstrom": 0.0, "contact_atoms": 56, "contact_atoms_over_3.6_angstrom_from_the_semiconductors": 36, "structure_from_the_learned_potential": {"lattice_angstrom": [[0.0, 5.226, 0.0], [-9.716, 0.0, 0.0], [2.446, -1.041, 38.745]], "species": ["Si", "Si", "Si", "Si", "Hf", "Hf", "Ni", "Ni", "Ni", "Ni", "Hf", "Hf", "Si", "Si", "Si", "Si", "Zn", "O", "O", "O", "Zn", "Zn", "O", "Zn", "Zn", "Zn", "O", "O", "O", "O", "O", "Zn", "Zn", "Zn", "O", "Zn", "O", "Zn", "Zn", "O", "O", "O", "O", "Zn", "Zn", "Zn", "Zn", "O", "Zn", "O", "Zn", "O", "Zn", "O", "Zn", "O", "Zn", "O", "Zn", "O", "Zn", "O", "Zn", "O", "Zn", "O", "Zn", "O", "Zn", "O", "Zn", "O", "Zn", "O", "Zn", "O", "Zn", "O", "Zn", "O", "Zn", "O", "Zn", "O", "Zn", "O", "Zn", "O", "Zn", "O", "Zn", "O", "Zn", "O", "Zn", "Zn", "Zn", "O", "O", "O", "O", "O", "O", "Zn", "Zn", "Zn", "Zn", "Zn", "Zn", "O", "O", "O", "O", "O", "O", "Si", "Si", "Si", "Si", "Hf", "Hf", "Ni", "Ni", "Ni", "Ni", "Hf", "Si", "Si", "Hf", "Si", "Si", "Ni", "Ni", "Ni", "Ni", "Si", "Si", "Hf", "Hf", "Si", "Si", "Ni", "Ni", "Ni", "Ni", "Si", "Si", "Hf", "Hf", "Si", "Si", "Ni", "Ni", "Ni", "Ni"], "cartesian_positions_angstrom": [[-5.88, 3.867, -16.715], [-7.126, 1.907, -16.705], [-2.211, 4.458, -16.594], [-1.06, 1.273, -16.579], [-8.963, 4.183, -16.627], [-4.034, 1.566, -16.607], [-4.083, 4.238, -15.334], [-8.911, 1.544, -15.29], [-6.504, 0.273, -15.201], [-1.636, 2.857, -14.977], [-6.498, 2.892, -14.337], [-1.592, 0.23, -14.046], [-3.659, 2.585, -13.874], [-9.342, 3.235, -13.842], [-4.789, 0.454, -13.738], [-8.191, 0.103, -13.696], [-1.622, 2.62, -12.278], [-1.562, 0.602, -12.158], [-4.881, 5.231, -12.165], [-8.081, 0.567, -12.113], [-5.25, 3.146, -11.968], [-7.707, 2.562, -11.945], [-1.621, 3.184, -10.423], [-1.608, 5.17, -10.321], [-8.111, 5.149, -10.249], [-4.841, 0.05, -10.188], [-8.113, 3.178, -10.173], [-4.859, 3.247, -10.105], [-0.017, 0.571, -9.361], [-3.187, 0.611, -9.357], [-6.499, 0.604, -9.334], [-0.06, 2.544, -9.346], [-3.185, 2.588, -9.344], [-6.484, 2.572, -9.214], [-0.021, 3.209, -7.506], [-0.007, 5.193, -7.464], [-3.217, 3.224, -7.493], [-3.226, 5.206, -7.459], [-6.484, 5.212, -7.428], [-6.484, 3.237, -7.4], [-4.846, 0.624, -6.553], [-8.114, 0.618, -6.544], [-1.615, 0.614, -6.54], [-4.831, 2.606, -6.521], [-8.131, 2.598, -6.518], [-1.618, 2.591, -6.52], [-4.858, 0.007, -4.66], [-4.854, 3.252, -4.674], [-1.619, 0.003, -4.654], [-1.619, 3.248, -4.678], [-8.098, 0.004, -4.656], [-8.102, 3.25, -4.673], [-6.478, 2.62, -3.74], [-6.478, 0.64, -3.74], [-3.239, 2.62, -3.74], [-3.239, 0.64, -3.74], [0.0, 2.62, -3.74], [0.0, 0.64, -3.74], [-3.239, 0.008, -1.87], [-3.239, 3.253, -1.87], [0.0, 0.008, -1.87], [0.0, 3.253, -1.87], [-6.478, 0.008, -1.87], [-6.478, 3.253, -1.87], [-4.858, 2.62, -0.935], [-4.858, 0.64, -0.935], [-1.619, 2.62, -0.935], [-1.619, 0.64, -0.935], [-8.097, 2.62, -0.935], [-8.097, 0.64, -0.935], [-1.619, 0.008, 0.935], [-1.619, 3.253, 0.935], [-8.097, 0.008, 0.935], [-8.097, 3.253, 0.935], [-4.858, 0.008, 0.935], [-4.858, 3.253, 0.935], [-3.239, 2.62, 1.87], [-3.239, 0.64, 1.87], [0.0, 2.62, 1.87], [0.0, 0.64, 1.87], [-6.478, 2.62, 1.87], [-6.478, 0.64, 1.87], [0.0, 0.008, 3.74], [0.0, 3.253, 3.74], [-6.478, 0.008, 3.74], [-6.478, 3.253, 3.74], [-3.239, 0.008, 3.74], [-3.239, 3.253, 3.74], [-1.619, 2.636, 4.694], [-1.62, 0.66, 4.62], [-8.095, 2.638, 4.697], [-8.096, 0.661, 4.623], [-4.86, 2.633, 4.698], [-4.859, 0.655, 4.632], [-1.62, 5.176, 6.413], [-8.082, 5.19, 6.423], [-4.871, 5.178, 6.433], [-4.861, 3.21, 6.643], [-8.088, 3.224, 6.641], [-1.621, 3.212, 6.645], [-9.716, 0.647, 7.269], [-3.236, 0.602, 7.294], [-6.48, 0.632, 7.321], [-3.245, 2.538, 7.579], [-9.706, 2.585, 7.585], [-6.476, 2.578, 7.623], [-0.004, 5.14, 9.008], [-3.227, 5.049, 9.028], [-6.482, 5.104, 9.069], [-3.27, 3.172, 9.531], [-9.673, 3.238, 9.542], [-6.477, 3.211, 9.568], [-4.84, 0.588, 9.789], [-1.628, 0.56, 9.83], [-8.103, 0.616, 9.851], [-3.368, 2.927, 11.179], [-9.566, 3.325, 11.205], [-4.672, 0.872, 11.405], [-8.248, 0.247, 11.461], [-6.49, 3.117, 11.522], [-1.608, 0.567, 11.745], [-1.619, 3.164, 12.632], [-6.442, 0.528, 12.734], [-4.002, 4.437, 12.749], [-8.959, 1.871, 12.793], [-8.965, 4.459, 14.178], [-5.828, 4.089, 14.125], [-7.112, 2.181, 14.139], [-4.022, 1.834, 14.206], [-2.226, 4.773, 14.19], [-1.034, 1.549, 14.21], [-4.05, 4.445, 15.437], [-8.908, 1.847, 15.438], [-1.634, 3.163, 15.564], [-6.476, 0.518, 15.467], [-3.447, 2.796, 16.824], [-8.282, 0.182, 16.786], [-6.478, 3.138, 16.802], [-1.635, 0.536, 16.839], [-4.678, 0.874, 16.791], [-9.526, 3.501, 16.82], [-6.483, 0.528, 18.086], [-1.625, 3.145, 18.131], [-4.061, 4.457, 18.16], [-8.905, 1.83, 18.135], [-5.888, 4.11, 19.457], [-0.994, 1.481, 19.454], [-8.906, 4.444, 19.466], [-4.069, 1.838, 19.416], [-7.095, 2.18, 19.442], [-2.238, 4.8, 19.475], [-8.899, 1.823, 20.722], [-4.069, 4.459, 20.718], [-6.534, 0.529, 20.834], [-1.573, 3.139, 20.821]]}, "structure_relaxed_in_r2scan": {"lattice_angstrom": [[0.0, 5.226, 0.0], [-9.716, 0.0, 0.0], [2.448, -1.044, 38.765]], "species": ["Si", "Si", "Si", "Si", "Hf", "Hf", "Ni", "Ni", "Ni", "Ni", "Hf", "Hf", "Si", "Si", "Si", "Si", "Zn", "O", "O", "O", "Zn", "Zn", "O", "Zn", "Zn", "Zn", "O", "O", "O", "O", "O", "Zn", "Zn", "Zn", "O", "Zn", "O", "Zn", "Zn", "O", "O", "O", "O", "Zn", "Zn", "Zn", "Zn", "O", "Zn", "O", "Zn", "O", "Zn", "O", "Zn", "O", "Zn", "O", "Zn", "O", "Zn", "O", "Zn", "O", "Zn", "O", "Zn", "O", "Zn", "O", "Zn", "O", "Zn", "O", "Zn", "O", "Zn", "O", "Zn", "O", "Zn", "O", "Zn", "O", "Zn", "O", "Zn", "O", "Zn", "O", "Zn", "O", "Zn", "O", "Zn", "Zn", "Zn", "O", "O", "O", "O", "O", "O", "Zn", "Zn", "Zn", "Zn", "Zn", "Zn", "O", "O", "O", "O", "O", "O", "Si", "Si", "Si", "Si", "Hf", "Hf", "Ni", "Ni", "Ni", "Ni", "Hf", "Si", "Si", "Hf", "Si", "Si", "Ni", "Ni", "Ni", "Ni", "Si", "Si", "Hf", "Hf", "Si", "Si", "Ni", "Ni", "Ni", "Ni", "Si", "Si", "Hf", "Hf", "Si", "Si", "Ni", "Ni", "Ni", "Ni"], "cartesian_positions_angstrom": [[-5.885, 3.885, -16.718], [-7.131, 1.905, -16.705], [-2.206, 4.455, -16.586], [-1.061, 1.29, -16.57], [-8.959, 4.198, -16.639], [-4.038, 1.574, -16.609], [-4.094, 4.248, -15.321], [-8.91, 1.55, -15.274], [-6.508, 0.284, -15.187], [-1.633, 2.87, -14.955], [-6.501, 2.902, -14.335], [-1.608, 0.252, -14.044], [-3.65, 2.584, -13.882], [-9.346, 3.261, -13.861], [-4.795, 0.46, -13.734], [-8.192, 0.114, -13.688], [-1.621, 2.653, -12.318], [-1.566, 0.602, -12.153], [-4.865, 5.216, -12.162], [-8.088, 0.603, -12.108], [-5.206, 3.132, -11.969], [-7.736, 2.594, -11.949], [-1.618, 3.19, -10.428], [-1.607, 5.178, -10.338], [-8.109, 5.158, -10.277], [-4.844, 0.07, -10.21], [-8.113, 3.191, -10.151], [-4.854, 3.265, -10.089], [-0.016, 0.575, -9.356], [-3.188, 0.619, -9.351], [-6.499, 0.611, -9.327], [-0.063, 2.547, -9.362], [-3.179, 2.597, -9.359], [-6.481, 2.584, -9.223], [-0.023, 3.212, -7.498], [-0.007, 5.193, -7.481], [-3.214, 3.228, -7.484], [-3.225, 5.208, -7.476], [-6.483, 5.213, -7.446], [-6.484, 3.239, -7.389], [-4.845, 0.626, -6.55], [-8.114, 0.619, -6.541], [-1.614, 0.615, -6.537], [-4.829, 2.608, -6.53], [-8.132, 2.599, -6.527], [-1.618, 2.592, -6.524], [-4.857, 0.006, -4.67], [-4.854, 3.252, -4.669], [-1.619, 0.001, -4.664], [-1.619, 3.247, -4.67], [-8.098, 0.002, -4.665], [-8.102, 3.249, -4.668], [-6.478, 2.62, -3.74], [-6.478, 0.64, -3.74], [-3.239, 2.62, -3.74], [-3.239, 0.64, -3.74], [0.0, 2.62, -3.74], [0.0, 0.64, -3.74], [-3.239, 0.008, -1.87], [-3.239, 3.253, -1.87], [0.0, 0.008, -1.87], [0.0, 3.253, -1.87], [-6.478, 0.008, -1.87], [-6.478, 3.253, -1.87], [-4.858, 2.62, -0.935], [-4.858, 0.64, -0.935], [-1.619, 2.62, -0.935], [-1.619, 0.64, -0.935], [-8.097, 2.62, -0.935], [-8.097, 0.64, -0.935], [-1.619, 0.008, 0.935], [-1.619, 3.253, 0.935], [-8.097, 0.008, 0.935], [-8.097, 3.253, 0.935], [-4.858, 0.008, 0.935], [-4.858, 3.253, 0.935], [-3.239, 2.62, 1.87], [-3.239, 0.64, 1.87], [0.0, 2.62, 1.87], [0.0, 0.64, 1.87], [-6.478, 2.62, 1.87], [-6.478, 0.64, 1.87], [0.0, 0.008, 3.74], [0.0, 3.253, 3.74], [-6.478, 0.008, 3.74], [-6.478, 3.253, 3.74], [-3.239, 0.008, 3.74], [-3.239, 3.253, 3.74], [-1.619, 2.633, 4.713], [-1.62, 0.661, 4.61], [-8.095, 2.635, 4.717], [-8.095, 0.661, 4.614], [-4.86, 2.63, 4.716], [-4.859, 0.654, 4.624], [-1.62, 5.177, 6.416], [-8.078, 5.19, 6.428], [-4.871, 5.18, 6.442], [-4.862, 3.211, 6.64], [-8.088, 3.225, 6.642], [-1.62, 3.214, 6.645], [-9.713, 0.655, 7.247], [-3.235, 0.609, 7.279], [-6.48, 0.639, 7.314], [-3.247, 2.534, 7.608], [-9.708, 2.582, 7.613], [-6.474, 2.577, 7.654], [-0.006, 5.152, 8.999], [-3.213, 5.064, 9.034], [-6.486, 5.114, 9.082], [-3.258, 3.19, 9.509], [-9.679, 3.258, 9.524], [-6.476, 3.219, 9.558], [-4.837, 0.581, 9.766], [-1.616, 0.597, 9.806], [-8.11, 0.638, 9.822], [-3.364, 2.924, 11.159], [-9.584, 3.33, 11.193], [-4.664, 0.875, 11.383], [-8.238, 0.273, 11.436], [-6.495, 3.118, 11.516], [-1.629, 0.584, 11.73], [-1.628, 3.173, 12.628], [-6.431, 0.528, 12.717], [-4.002, 4.437, 12.733], [-8.972, 1.874, 12.775], [-8.951, 4.462, 14.167], [-5.836, 4.091, 14.112], [-7.116, 2.175, 14.124], [-4.037, 1.83, 14.218], [-2.224, 4.772, 14.178], [-1.043, 1.556, 14.196], [-4.052, 4.433, 15.412], [-8.912, 1.855, 15.42], [-1.632, 3.167, 15.552], [-6.478, 0.517, 15.448], [-3.44, 2.801, 16.821], [-8.284, 0.191, 16.779], [-6.485, 3.148, 16.818], [-1.624, 0.53, 16.851], [-4.678, 0.865, 16.783], [-9.534, 3.494, 16.819], [-6.484, 0.54, 18.078], [-1.625, 3.136, 18.137], [-4.059, 4.457, 18.161], [-8.907, 1.831, 18.14], [-5.89, 4.133, 19.468], [-0.993, 1.477, 19.466], [-8.901, 4.446, 19.432], [-4.067, 1.841, 19.411], [-7.098, 2.184, 19.447], [-2.241, 4.779, 19.494], [-8.897, 1.826, 20.737], [-4.076, 4.465, 20.732], [-6.545, 0.546, 20.859], [-1.555, 3.127, 20.856]]}}], "notes_on_the_results": {"notes": ["at electron barriers under 0.37 eV the Fermi level is inside r²SCAN's own conduction band, whose electrons may hold the barrier up", "the search could add or remove atoms at the chemical potentials given, as if from a reservoir, and the interface energy includes what that gained; had the two crystals been their only source, with pure elements left over, the same cells would give 1.54 J/m², or less if those elements reacted in turn"]}, "run_times": ["structure search with the learned potential PET-MAD, 2 runs (148 to 155 atoms): 712 to 862 s each on 16 vCPUs (AMD EPYC).", "r²SCAN relaxation in our DFT code, 2 runs (148 to 155 atoms): 350 to 683 s each on 16 vCPUs (Intel Xeon).", "r²SCAN single point in our DFT code (148 atoms): 2,127 s on 16 vCPUs (Intel Xeon).", "r²SCAN single point in our DFT code (155 atoms): 664 s on 16 vCPUs (Intel Xeon)."]}